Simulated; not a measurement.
{"formula": "Pb2RuCl8", "space_group": "C2/m", "property": "Bader charges", "method": {"name": "r²SCAN+rVV10, with Bader's analysis of the density", "program": "our DFT code", "known_error": "In our tests on over 100 crystals, our DFT code's and VASP's mean charges of an element differed by 0.01 e in the median, and by about 0.3 e at most, in perchlorates, where our DFT code's match a calculation with all the electrons."}, "notes": ["Sites are numbered by element in the order of the structure's list, and are given only where an element's atoms differ by 0.05 e or more.", "A Bader charge is not an oxidation state: in a salt it's usually smaller, and in an alloy it also counts how the atoms share the space.", "Our own script averages the atoms' charges, and gives any maximum of the density on a bond between two like atoms of a non-metal or metalloid to those atoms.", "The values leave out spin–orbit coupling.", "The remaining notes are on the crystal's structure and ground state.", "Without a U, the gap in r²SCAN+rVV10 of a compound with moments on an open d shell can be several times too narrow.", "The magnetic orders were compared without spin–orbit coupling, which is strong on Ru, and can change which is lowest.", "r²SCAN+rVV10 can choose the wrong magnetic order, or give one to a crystal that really has none."], "values": {"mean_charges_e": {"Pb": 1.37, "Ru": 1.41, "Cl": -0.52}, "charges_of_unlike_sites_e": {"Cl1": -0.4, "Cl2": -0.65, "Cl3": -0.51}, "mean_basin_volumes_Å3": {"Pb": 23.4, "Ru": 12.5, "Cl": 29.2}}, "structure": {"cell": {"a": 11.675, "b": 8.981, "c": 5.849, "beta": 102.67}, "sites": [["Pb", "4i", 0.3471, 0, 0.1289], ["Ru", "2a", 0, 0, 0], ["Cl", "4i", 0.1268, 0, 0.3543], ["Cl", "4i", 0.4077, 0, 0.6997], ["Cl", "8j", 0.1193, 0.1772, 0.8642]], "relaxed_in": "r²SCAN+rVV10", "starting_structure": "a calculated one from the Alexandria database"}, "ground_state": {"method": "r²SCAN+rVV10", "program": "our DFT code", "energy_above_hull_meV_per_atom": 43, "magnetic_order": "antiferromagnetic"}, "notes_on_the_results": {"notes": ["The basins leave out 2% of the cell, where the density is under 0.001 electrons per bohr³."]}, "run_times": {"this_property": ["Our DFT code, r²SCAN+rVV10 single point with Bader charges (22 atoms, 75 k-points, spin-polarised): 28 s on 16 vCPUs (AMD EPYC)."]}}